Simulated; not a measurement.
{"formula": "La5Co4", "space_group": "C2/m", "property": "electric field gradients and quadrupole couplings", "method": {"name": "r²SCAN", "program": "dft", "known_error": "In our tests on 74 crystals, none a known magnet or with a U, 83 quadrupole couplings lay typically 10% from the measured ones, but small ones can be far off, and in four salts with nearly degenerate d orbitals Fe's Mössbauer splittings were mostly 1.6 to 3 times too large."}, "notes": ["The gradients are for atoms at rest. Vzz is the tensor's principal value of largest size. A coupling is the size of eQVzz/h, for the isotope's tabulated quadrupole moment Q (Stone, IAEA, INDC(NDS)-0833, 2021). A site's number counts its element's sites in the structure's order.", "The gradients are those of the magnetic state, whose order, uneven filling of the orbitals or slight distortion can give a site a gradient or an asymmetry that the structure's symmetry forbids. Where it makes a site's atoms differ, the largest is given. An NQR line leaves out the hyperfine field of that order, which would split it.", "The remaining notes are on the crystal's structure and ground state.", "r²SCAN puts the magnetic metals Cr, Fe and Co too low in energy beside many of their compounds, so one that has been made can seem unstable, most of all where that element is among its competing phases.", "r²SCAN can give a metal moments that are too large, or that the real one lacks, and can choose the wrong order."], "caution": "Some of these results are doubtful; see the notes after them.", "values": {"sites": {"La1": {"Vzz_1e21_V_per_m2": -6.73, "asymmetry": 0.71, "isotope": "139La", "quadrupole_coupling_size_MHz": 33.5, "highest_NQR_line_MHz": 6.8}, "La2": {"Vzz_1e21_V_per_m2": 1.87, "asymmetry": 0.64, "isotope": "139La", "quadrupole_coupling_size_MHz": 9.33, "highest_NQR_line_MHz": 1.91}, "La3": {"Vzz_1e21_V_per_m2": -4.76, "asymmetry": 0.91, "isotope": "139La", "quadrupole_coupling_size_MHz": 23.7, "highest_NQR_line_MHz": 4.63}, "Co1": {"Vzz_1e21_V_per_m2": -1.75, "asymmetry": 0.9, "Vzz_axis": "at 80° to its shortest bond (to Co)", "isotope": "59Co", "quadrupole_coupling_size_MHz": 17.7, "highest_NQR_line_MHz": 3.47}, "Co2": {"Vzz_1e21_V_per_m2": -2.4, "asymmetry": 0.07, "Vzz_axis": "at 89° to its shortest bond (to Co)", "isotope": "59Co", "quadrupole_coupling_size_MHz": 24.3, "highest_NQR_line_MHz": 5.21}}}, "structure": {"cell": {"a": 12.201, "b": 3.973, "c": 10.079, "beta": 110.08}, "sites": [["La", "2a", 0, 0, 0], ["La", "4i", 0.1059, 0, 0.3924], ["La", "4i", 0.225, 0, 0.8227], ["Co", "4i", 0.4272, 0, 0.3927], ["Co", "4i", 0.4521, 0, 0.1824]], "relaxed_in": "r²SCAN", "starting_structure": "a calculated one from the Alexandria database"}, "ground_state": {"method": "r²SCAN", "program": "dft", "energy_above_hull_meV_per_atom": 121, "magnetic_order": "antiferromagnetic"}, "notes_on_the_results": {"notes": ["By Löwdin's projections, Co1's d orbitals hold 7.81 electrons, and dxy + dx²−y² − (dxz + dyz)/2 − dz² is −0.05, with z along the axis of Vzz; Co2's d orbitals hold 7.86 electrons, and dxy + dx²−y² − (dxz + dyz)/2 − dz² is −0.04, with z along the axis of Vzz. These counts move charge from anions to cations, so they compare only between sites with like neighbours, and to about 0.03 electron. A positive imbalance makes Vzz more positive, but uneven p orbitals, which aren't counted, often outweigh it.", "At La1, La2 and La3, a coarser mesh of k-points may change the gradient by up to a quarter, or by 0.04 × 10²¹ V/m² where it is small.", "Where the asymmetry is near 1, Vzz's sign and axis say little.", "The remaining notes are on the crystal's structure and ground state.", "The crystal's relaxation moved far from the starting structure.", "In its magnetic order, a distortion strains the crystal by up to 0.7% and shifts atoms by up to 0.04 Å, which is averaged out in the structure that is given."]}, "run_times": {"this_property": ["r²SCAN single point with electric field gradients, 2 runs (18 atoms, spin-polarised): 1.7 min (216 k-points) and 4.0 min (432 k-points) on 16 vCPUs (AMD EPYC).", "r²SCAN single point (18 atoms, 216 k-points, spin-polarised): 2.7 min on 16 vCPUs (AMD EPYC).", "Together these used 2.2 vCPU-hours."]}}